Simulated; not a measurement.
{"formula": "Ta4WMo3", "space_group": "Pmmm", "property": "orbital make-up of the electronic states", "method": {"name": "r²SCAN, with Löwdin's projections of the states", "program": "our DFT code", "known_error": "In our tests on 61 crystals, our DFT code and VASP agreed within 0.05 eV on a centre and 1 point on a share nine times in ten, but another choice of orbitals often changes a share by 10 to 60% of itself, and typically moves a centre by 0.1 eV, or by 0.3 for an early metal's d and 0.7 for a metal's p."}, "notes": ["Our DFT code projects the states on free atoms' orbitals, made orthogonal by Löwdin's method, and our own script averages over energy, so counts and shares are approximate.", "A shell's centre is the mean energy of the middle 80% of its filled states, over all its element's atoms, and its marks are the means around their 10% and 90% points. Its count includes its share of the bonds, so a formally empty shell has one too.", "Energies are from the Fermi level, and states are counted down to −17 eV. A shell may have gaps between its marks, so its centre is a mean and needn't be a level. Weight in a distant band can pull a mark far out, and the centre too.", "Densities of states are of both spins, and are converged to about 5%, except beside narrow peaks and in dips. Those at the Fermi level are averaged over about 0.1 eV, so beside a steep edge they take in its tail.", "The rest of the states lies in shells that aren't named, such as most elements' outer s, or in no orbital, as between the atoms. Most metals' empty p shells aren't projected on, so their neighbours' counts and shares take in part of that weight.", "These states are calculated without spin–orbit coupling, which would split Ta 5d and W 5d."], "structure": {"cell": {"a": 3.222, "b": 4.55, "c": 9.097}, "sites": [["Ta", "1a", 0, 0, 0], ["Ta", "1c", 0, 0, 0.5], ["Ta", "2r", 0, 0.5, 0.2511], ["W", "1f", 0.5, 0.5, 0], ["Mo", "1h", 0.5, 0.5, 0.5], ["Mo", "2s", 0.5, 0, 0.2495]], "relaxed_in": "r²SCAN", "starting_structure": "a calculated one from the Alexandria database"}, "values": {"filled_shells": {"Ta 5d": {"electrons_per_atom": 3.9, "centre_eV": -2.05, "lower_mark_eV": -4.0, "upper_mark_eV": -0.5}, "W 5d": {"electrons_per_atom": 5.0, "centre_eV": -2.02, "lower_mark_eV": -4.1, "upper_mark_eV": -0.4}, "Mo 4d": {"electrons_per_atom": 5.3, "centre_eV": -1.96, "lower_mark_eV": -3.9, "upper_mark_eV": -0.5}}, "states_at_the_fermi_level_per_eV_per_atom": 0.67, "mean_states_per_eV_per_atom_in_ranges_from_the_fermi_level": {"−1.5 to 0 eV": 1.3, "−0.3 to 0 eV": 0.94, "0 to 0.3 eV": 0.5, "0 to 1.5 eV": 0.4}, "shares_at_the_fermi_level_percent": {"Mo 4d": 38, "Ta 5d": 32, "W 5d": 13, "the rest": 17}, "states_at_the_fermi_level_per_eV_per_atom_of_its_element": {"Ta 5d": 0.43, "W 5d": 0.71, "Mo 4d": 0.68}}, "ground_state": {"method": "r²SCAN", "program": "our DFT code", "energy_above_hull_meV_per_atom": 7, "magnetic_order": "none"}, "notes_on_the_results": {"notes": ["Within 1.5 eV of the Fermi level the density of states, per eV and atom and averaged over about 0.1 eV, is highest (1.77) at −0.65 eV. It stays above half of that from −2.33 to −0.12 eV, which reaches beyond those 1.5 eV. Within 1.5 eV of the Fermi level it is lowest (0.20) at +1.35 eV."]}, "run_times": {"this_property": ["Our DFT code, r²SCAN single point with density of states (8 atoms, 352 k-points, 2,400-point k-mesh for the density of states): 24 s on 16 vCPUs (AMD EPYC)."]}}